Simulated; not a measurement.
{"formula": "Ag5Au7", "space_group": "C2/m", "property": "plasma frequency and Fermi velocity", "method": {"name": "r²SCAN", "program": "The DFT code and BoltzTraP2 26.3.1", "known_error": "In our tests on 28 metals, its plasma frequencies missed the measured ones by 13% in the median and were mostly too high, most of all in the magnets Fe and FeSn, at 1.7 and 2.6 times the measured."}, "notes": ["BoltzTraP2 interpolated the bands from 12322 irreducible k-points. The sums over the Fermi surface are at 300 K, without spin–orbit coupling. The plasma frequency is Drude's, unscreened. All electrons are taken to have one mean free path λ, which isn't calculated. Correlations that make electrons heavier are left out."], "values": {"plasma_frequency_eV": 7.41, "rms_fermi_velocity_1e5_m_per_s": 12.0, "resistivity_times_mean_free_path_1e-16_ohm_m2": 11.0, "lowest_plasma_frequency_eV": 7.08, "highest_plasma_frequency_eV": 7.63, "resistivity_times_mean_free_path_along_best_axis_1e-16_ohm_m2": 10.5, "resistivity_times_mean_free_path_along_worst_axis_1e-16_ohm_m2": 11.9}, "structure": {"cell": {"a": 5.039, "b": 8.734, "c": 9.633, "beta": 99.74}, "sites": [["Ag", "2a", 0, 0, 0], ["Ag", "4h", 0, 0.1662, 0.5], ["Ag", "4i", 0.2491, 0, 0.7506], ["Au", "2d", 0, 0.5, 0.5], ["Au", "4g", 0, 0.3328, 0], ["Au", "8j", 0.248, 0.3336, 0.7484]], "relaxed_in": "r²SCAN", "starting_structure": "a calculated one from the Alexandria database"}, "ground_state": {"method": "r²SCAN", "program": "dft", "energy_above_hull_meV_per_atom": 6, "magnetic_order": "none"}, "notes_on_the_results": {"notes": ["The plasma frequency is 7.63 eV along b, 7.51 at 21° from the normal to the bc plane and 7.08 at 4° from [10−1], with a root mean square of 7.41. On their own k-mesh, these sums have 0.25 states per eV and atom at the Fermi level.", "The resistivity times λ is 10.5 × 10⁻¹⁶ Ω m² along b, 10.8 at 22° from the normal to the bc plane and 11.9 at 4° from [10−1], with a harmonic mean of 11.0.", "The remaining notes are on the crystal's structure and ground state.", "The crystal's relaxation began in space group P-1 with 12 atoms in the primitive cell, and ended within 0.03 Å of the higher symmetry of space group C2/m."]}, "run_times": {"this_property": ["r²SCAN single point with band energies, 35 runs (12 atoms, 224 k-points): from 23 s (bands at 547 k-points) to 98 s (bands at 648 k-points) on 16 vCPUs, summing to 28 min.", "BoltzTraP2, band interpolation and Boltzmann transport, 3 runs (12 atoms): from 9 s (6 bands, 203 irreducible k-points) to 19 s (7 bands, 1,369 irreducible k-points) on 4 vCPUs (AMD EPYC), summing to 39 s.", "BoltzTraP2, band interpolation and Boltzmann transport, 2 runs (12 atoms, 7 bands): 53 s (4,396 irreducible k-points) and 5.0 min (12,322 irreducible k-points) on 32 vCPUs (AMD EPYC).", "Together these used 11 vCPU-hours."]}}